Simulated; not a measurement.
{"formula": "PbC2O4·2H2O", "space_group": "Pnma", "property": "relaxed structure and formation energy", "method": {"name": "r²SCAN+rVV10", "program": "dft", "known_error": "On molecular and organic crystals with hydrogen in our tests, none with a Hubbard U, it put 14 formation energies 0.1 eV per atom below their measured enthalpies, and made volumes 5% too small, on average. Its competing phases and elements may have used any of our builds. Put on one zero, their energies agreed within 0.13 meV per atom in nine of ten, but about one magnetic run in fifty ended in another state."}, "notes": ["The values with spin–orbit coupling rest on a further run, with no atom moved. All the others leave it out. In our tests on four compounds of Pb, formation energies lay 0.12 eV per atom below measured enthalpies on average without the coupling, and 0.03 below with it.", "The hull is built from a list of measured and predicted phases of these elements, in the same method. Most of those were relaxed by a learned potential and then loosely by DFT, which in a few left the potential's cell as it was.", "Without spin–orbit coupling, which lowers free atoms of Tl, Pb, Bi and Po, the cohesive energy is too high.", "The formation energy leaves out zero-point energy, which matters with so much hydrogen.", "A label such as H1 counts that element's sites, in the structure's order.", "The formation energy is relative to fcc Pb, H₂ molecules, graphite and O₂ molecules.", "Our list of phases has no other structure of this formula, so none was compared.", "The gap in r²SCAN+rVV10 is typically 20 to 30% too narrow, by our tests."], "values": {"formation_energy_eV_per_atom": -1.186, "energy_above_hull_meV_per_atom": 55, "cohesive_energy_eV_per_atom": 4.64, "band_gap_eV": 3.28, "gap_is_direct": false, "least_direct_gap_eV": 3.32, "density_g_per_cm3": 4.06, "volume_Å3_per_atom": 10.42, "magnetic_order": "none", "formation_energy_with_spin_orbit_eV_per_atom": -1.159, "band_gap_with_spin_orbit_eV": 3.23, "least_direct_gap_with_spin_orbit_eV": 3.28, "dimensions_of_bonding": 3, "is_polar": false, "nearest_neighbours_Å": {"H–O": 0.97, "C–O": 1.25, "Pb–O": 2.49}, "neighbours": {"Pb": "8 O at 2.49 to 2.89 Å [1 more O at 3.43 Å]", "H1": "1 O at 0.97 Å, facing 1 O at 2.45 Å (O–H···O 121°)", "H2": "1 O at 0.97 Å, facing 1 O at 1.86 Å (O–H···O 163°)", "C": "2 O at 1.25 and 1.26 Å (125° apart) and 1 C at 1.56 Å", "O1": "2 H at 0.97 Å (106° apart)", "O2": "2 H at 0.97 Å (103° apart) and 2 Pb at 2.75 and 2.89 Å (Pb–O–Pb 175°)", "O3": "1 C at 1.26 Å and 2 Pb at 2.49 and 2.70 Å", "O4": "1 C at 1.25 Å and 1 Pb at 2.55 Å (C–O–Pb 119°)"}, "lowest_mixture_of_other_formulas": [{"formula": "H2O", "space_group": "R-3", "share_of_atoms": 0.462, "formation_energy_eV_per_atom": -1.067, "structure_is_from": "the Materials Project"}, {"formula": "PbCO3", "space_group": "Pnma", "share_of_atoms": 0.385, "formation_energy_eV_per_atom": -1.531, "structure_is_from": "the Materials Project"}, {"formula": "CO2", "space_group": "Pa-3", "share_of_atoms": 0.115, "formation_energy_eV_per_atom": -1.384, "structure_is_from": "the Materials Project"}, {"formula": "C", "share_of_atoms": 0.038}], "energy_above_that_mixture_meV_per_atom": 55}, "measured": ["Measured at 296 K: a = 9.053 Å, b = 7.834 Å and c = 8.036 Å (Virovets et al., Acta Crystallographica C, 1993; COD 2001194). The relaxed volume is 4.9% smaller. Only the cell is compared, since that entry's coordinates are uncertain.", "Measured: volume 10.96 Å³/atom (296 K, diffraction)."], "structure": {"cell": {"a": 9.454, "b": 7.719, "c": 7.426}, "sites": [["Pb", "4c", 0.099, 0.25, 0.0443], ["H", "8d", 0.1034, 0.6515, 0.672], ["H", "8d", 0.1645, 0.1494, 0.4564], ["C", "8d", 0.1304, 0.6493, 0.2744], ["O", "4c", 0.1154, 0.25, 0.5052], ["O", "4c", 0.3627, 0.25, 0.2405], ["O", "8d", 0.0486, 0.5746, 0.1655], ["O", "8d", 0.2105, 0.5737, 0.3833]], "relaxed_in": "r²SCAN+rVV10", "before_relaxation": {"source": "a calculated one from the Materials Project", "space_group": "Pnma", "cell": {"a": 9.338, "b": 7.85, "c": 8.177}, "sites": [["Pb", "4c", 0.1049, 0.25, 0.0221], ["H", "8d", 0.0864, 0.6511, 0.6873], ["H", "8d", 0.1788, 0.151, 0.4483], ["C", "8d", 0.1431, 0.6509, 0.2602], ["O", "4c", 0.1323, 0.25, 0.4993], ["O", "4c", 0.3634, 0.25, 0.2322], ["O", "8d", 0.0615, 0.5757, 0.1592], ["O", "8d", 0.2231, 0.5759, 0.3629]]}}, "notes_on_the_results": {"notes": ["DFT reaches this structure both by itself and after a learned potential has taken the relaxation's first steps. No distortion of lower symmetry was looked for, except any that an order of spins or orbitals brings, so the crystal may be unstable against one.", "Through its 8 O, Pb shares edges with 2 Pb, and corners with 2 Pb. That count leaves out C.", "The relaxed crystal is itself among the listed phases, one from the Materials Project, and the Materials Project or the COD lists a sample in its space group.", "No moments survive from a start with parallel spins.", "The band gap is indirect, from Γ to a point near k = (0, 0, 0.42). The least direct gap lies at Γ. Here k is in the reciprocal axes of the conventional cell."]}, "run_times": {"relaxation_and_ground_state": ["The learned potential PET-MAD, first guess at the structure, which DFT may not use (52 atoms): 37 s on 4 vCPUs (Intel Xeon).", "r²SCAN+rVV10 single point, 3 runs (52 atoms, 3×3×3 k-mesh): from 8 s to 13 s (spin-polarised) on 16 vCPUs (AMD EPYC), summing to 33 s.", "r²SCAN+rVV10 relaxation, 4 runs (52 atoms): from 11 s (3×3×3 k-mesh, 3 steps) to 21 s (3×3×3 k-mesh, 10 steps) on 16 vCPUs (AMD EPYC), summing to 63 s.", "r²SCAN+rVV10 single point with band energies, 2 runs (52 atoms, 3×3×3 k-mesh): 9 s (bands at 8 k-points) and 17 s (bands at 43 k-points) on 16 vCPUs (AMD EPYC).", "r²SCAN+rVV10+SOC single point with band energies (52 atoms, 3×3×3 k-mesh, bands at 15 k-points): 33 s on 16 vCPUs (AMD EPYC).", "Together these used 44 vCPU-minutes."]}}